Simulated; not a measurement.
{"formula": "Ti2AlN", "space_group": "P6_3/mmc", "property": "sound speeds, the Debye temperature, and rough estimates of the thermal conductivity", "method": {"name": "Christoffel's equation for sound, starting from the crystal as relaxed in OFR2", "program": "VASP 6.6.1", "run_in": "OFR2", "by_quantity": ["Debye temperature, longitudinal speed of sound, transverse speed of sound: OFR2, from the elastic constants"], "in_general": "The elastic constants, from strained cells in the ground state's own method, give the speeds and the Debye temperature. Cahill's model gives the conductivity of a glass, and Slack's formula a rough one for the crystal, with no scattering calculated and the anharmonicity guessed from Poisson's ratio. In our test on 51 measured crystals, with r²SCAN's elastic constants, Slack's was typically off by a factor of 2.6, either way. The ground state's own program gives the stresses. Our own scripts fit the elastic constants to them, and apply the published formulas."}, "values": {"longitudinal_sound_speed_of_a_polycrystal_in_km/s": 8.78, "shear_sound_speed_of_a_polycrystal_in_km/s": 5.39, "Debye_mean_of_the_sound_speeds_in_km/s": 5.95, "highest_sound_speed_in_any_direction_in_km/s": 8.9, "lowest_sound_speed_in_any_direction_in_km/s": 5.06, "acoustic_impedance_of_a_polycrystal_in_MRayl": 38.6, "Debye_temperature_from_the_elastic_constants_in_K": 755, "least_lattice_thermal_conductivity_at_300_K_by_Cahill's_model_in_W/(m_K)": 1.43, "lattice_thermal_conductivity_at_300_K_by_Slack's_formula_in_W/(m_K)": null}, "structure": {"cell": {"a": 2.966, "c": 13.563}, "sites": [["Ti", "4f", "1/3", "2/3", 0.5857], ["Al", "2c", "1/3", "2/3", 0.25], ["N", "2a", 0, 0, 0]], "relaxed_in": "OFR2", "starting_structure": "a calculated one from the Materials Project"}, "notes_on_the_results": {"notes": ["Sound, from the elastic constants by VASP's OFR2: in a polycrystal 8.78 km/s lengthwise and 5.39 in shear, from a bulk modulus of 169 GPa, a shear modulus of 128 GPa and a density of 4.39 g/cm³. Its acoustic impedance is 38.6 MRayl.", "The three waves' speeds in km/s are 8.75, 5.57 and 5.46 along a; 8.38, 5.57 and 5.57 along c. Over all directions they range from 5.06 to 8.90.", "Debye temperature: 755 K, from a mean speed of 5.95 km/s, which is over the single crystal's directions and weights the slowest waves most.", "Cahill's model gives 1.43 W/(m K) at 300 K for the conductivity that its lattice would have as a glass, which is roughly the least that it could have.", "In OFR2 it is a metal, whose electrons carry and scatter heat, so Slack's estimate is left out."]}, "run_times": {"this_calculation": ["The learned potential PET-OMat, finite-difference Hessian to precondition DFT's relaxation, 4 runs (8 atoms): 12 to 15 s each on 4 vCPUs (AMD EPYC), summing to 53 s.", "VASP, OFR2 relaxation in a fixed cell for the elastic constants, 2 runs (8 atoms, 2,645 k-points, 3 steps): 5.3 to 6.2 min each on 16 vCPUs.", "VASP, OFR2 relaxation in a fixed cell for the elastic constants, 2 runs (8 atoms, 2,645 k-points, 3 steps): 19 to 21 min each on 32 vCPUs.", "Together these used 24 vCPU-hours."]}}